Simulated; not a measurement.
{"formula": "RbK3O2", "space_group": "P-4m2", "property": "electric field gradients and quadrupole couplings", "method": {"name": "r²SCAN", "program": "dft", "known_error": "In our tests on 74 crystals, 83 quadrupole couplings of various elements lay typically 10% from the measured ones, and within 25% four times in five, though small ones can be far off."}, "notes": ["The gradients are for atoms at rest. Vzz is the tensor's principal value of largest size. A coupling is the size of eQVzz/h, for the isotope's tabulated quadrupole moment Q (Stone, IAEA, INDC(NDS)-0833, 2021). A site's number counts its element's sites in the structure's order.", "The remaining notes are on the crystal's structure and ground state.", "The gap in r²SCAN is typically 20 to 30% too narrow, by our tests."], "caution": "Some of these results are doubtful; see the notes after them.", "values": {"sites": {"Rb": {"Vzz_1e21_V_per_m2": -0.96, "asymmetry": 0.0, "isotope": "87Rb", "quadrupole_coupling_size_MHz": 3.09, "highest_NQR_line_MHz": 1.54}, "K1": {"Vzz_1e21_V_per_m2": -0.35, "asymmetry": 0.0, "Vzz_axis": "along c", "isotope": "39K", "quadrupole_coupling_size_MHz": 0.516, "highest_NQR_line_MHz": 0.258}, "K2": {"Vzz_1e21_V_per_m2": 0.38, "asymmetry": 0.0, "Vzz_axis": "along c", "isotope": "39K", "quadrupole_coupling_size_MHz": 0.554, "highest_NQR_line_MHz": 0.277}, "K3": {"Vzz_1e21_V_per_m2": 0.4, "asymmetry": 0.0, "Vzz_axis": "along c", "isotope": "39K", "quadrupole_coupling_size_MHz": 0.586, "highest_NQR_line_MHz": 0.293}, "O": {"Vzz_1e21_V_per_m2": -0.74, "asymmetry": 0.99, "isotope": "17O", "quadrupole_coupling_size_MHz": 0.461, "highest_NQR_line_MHz": 0.122}}}, "structure": {"cell": {"a": 4.574, "c": 6.468}, "sites": [["Rb", "1a", 0, 0, 0], ["K", "1b", 0.5, 0.5, 0], ["K", "1c", 0.5, 0.5, 0.5], ["K", "1d", 0, 0, 0.5], ["O", "2g", 0, 0.5, 0.257]], "relaxed_in": "r²SCAN", "starting_structure": "a calculated one from the Open Quantum Materials Database"}, "ground_state": {"method": "r²SCAN", "program": "dft", "energy_above_hull_meV_per_atom": 9, "magnetic_order": "none"}, "notes_on_the_results": {"notes": ["Where the asymmetry is near 1, Vzz's sign and axis say little."]}, "run_times": {"this_property": ["r²SCAN single point with electric field gradients (6 atoms, 256 k-points): 3 s on 4 vCPUs (AMD EPYC)."]}}